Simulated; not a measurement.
{"material": "amorphous Hf₆₁Nb₃₉ oxide", "nominal_atomic_percent": {"Hf": 19.09, "Nb": 12.21, "O": 68.7}, "how_its_cells_were_made": "The learned potential PET-MAD-S 1.6 cooled 6 melts of about 99 atoms (starting temperature 3900 to 4500 K) at 85 to 99 K/ps, with its pressure corrected to DFT's, to 45% of their starting temperature, and then to 300 K in a few ps. VASP, in r²SCAN+rVV10 without spin, then relaxed each glass's atoms and volume at 0 K. Springs kept the hot anions from pairing. So fast a quench leaves more disorder than a real glass has, and the composition may really crystallise or unmix.", "cell": "Number 4 of 6. One cell's values scatter about the glass's.", "atoms_in_the_cell": {"Hf": 19, "Nb": 12, "O": 68}, "structure": {"method": "A learned potential's quench, last relaxed in r²SCAN+rVV10 by our DFT code.", "cubic_cell_side_angstrom": 10.772, "positions_angstrom": {"Hf": [[2.8, 8.25, 2.49], [8.67, 4.51, 0.58], [10.52, 6.54, 2.51], [7.21, 7.15, 2.39], [5.08, 4.0, 3.95], [8.86, 4.68, 5.25], [2.69, 3.2, 1.61], [0.93, 2.47, 9.73], [5.67, 7.1, 5.14], [5.75, 0.24, 5.49], [5.79, 9.83, 0.59], [8.63, 1.08, 10.7], [8.46, 9.82, 3.21], [0.93, 0.19, 1.32], [3.19, 8.56, 6.13], [7.92, 2.27, 3.32], [0.7, 5.85, 7.36], [1.61, 6.13, 0.02], [3.19, 10.77, 9.63]], "Nb": [[6.45, 9.55, 8.24], [4.81, 5.52, 0.45], [7.6, 6.11, 7.98], [6.36, 2.3, 7.96], [8.92, 0.86, 6.29], [10.74, 8.02, 5.32], [3.1, 1.14, 3.81], [9.22, 3.51, 8.21], [5.72, 2.39, 0.71], [4.24, 5.23, 7.61], [1.63, 0.39, 6.71], [0.87, 3.48, 4.11]], "O": [[2.84, 9.9, 7.73], [9.15, 1.0, 4.43], [7.69, 10.25, 6.75], [6.04, 6.91, 0.69], [3.94, 1.57, 2.2], [4.17, 4.59, 2.15], [3.65, 10.57, 5.19], [6.97, 8.25, 4.09], [5.46, 0.57, 7.7], [4.21, 3.32, 0.09], [7.4, 3.92, 7.51], [8.57, 5.17, 9.41], [9.64, 2.99, 10.1], [5.9, 5.96, 3.49], [9.81, 6.34, 4.55], [2.14, 10.25, 2.88], [1.62, 4.03, 0.07], [2.52, 4.85, 7.45], [1.65, 1.67, 5.27], [4.78, 0.77, 10.61], [9.61, 0.04, 1.77], [5.45, 9.08, 6.33], [4.84, 3.3, 7.9], [4.74, 1.92, 4.74], [7.33, 6.17, 6.08], [3.68, 5.63, 9.69], [5.97, 5.71, 8.67], [2.19, 1.54, 0.27], [6.9, 0.76, 1.16], [3.86, 7.87, 4.3], [3.36, 6.7, 1.17], [4.32, 7.03, 6.96], [1.28, 1.89, 2.62], [1.32, 9.59, 5.7], [0.35, 3.76, 8.22], [7.29, 9.07, 1.63], [7.22, 3.78, 4.46], [7.03, 1.77, 6.15], [6.89, 2.3, 9.86], [2.93, 3.26, 3.83], [10.19, 7.54, 6.98], [9.71, 3.44, 3.76], [10.64, 0.79, 10.34], [4.96, 9.28, 9.44], [0.65, 4.53, 5.55], [8.56, 2.65, 1.43], [6.88, 0.31, 3.83], [10.62, 0.44, 7.16], [1.74, 7.16, 6.22], [6.09, 2.81, 2.54], [9.42, 5.25, 7.15], [9.54, 9.39, 4.91], [2.08, 9.79, 0.09], [9.21, 8.01, 2.56], [4.84, 4.98, 5.7], [9.44, 2.84, 6.3], [7.44, 7.94, 8.35], [1.08, 7.61, 1.32], [1.05, 6.69, 9.07], [7.45, 10.33, 9.64], [2.1, 1.38, 8.42], [8.47, 5.56, 2.27], [10.43, 5.57, 0.66], [1.11, 7.63, 3.73], [6.5, 4.35, 0.52], [4.43, 9.22, 1.79], [1.17, 4.72, 2.74], [8.56, 1.63, 8.27]]}}, "density": {"method": "The volume that VASP's r²SCAN+rVV10 gave after the learned potential's quench.", "known_error": "It was 4% from the measured density (root mean square) in 45 oxide glasses and dense films.", "g_per_cm3": 7.43}, "thermal_conductivity": {"method": "Calculated by the harmonic theory of Allen and Feldman, in r²SCAN+rVV10 without spin, by our plane-wave PAW DFT code. That relaxed the cell's atoms again at its volume, to 0.003 eV/Å, and found its force constants by perturbation theory, at 500 eV and Γ. They were interpolated to 4×4×4 wavevectors, with the long-ranged forces of the Born charges. A mode's diffusivity sums its couplings to the others by the heat flux, and we gave that sum's delta function a Gaussian's standard deviation of 1.2 meV, which is four spacings of the lower half of the modes. The modes have Bose–Einstein statistics, and the structure is frozen at every temperature. Anharmonicity, the long free paths of sound waves, any electrons' heat and a film's interfaces are left out.", "known_error": "It usually reads low, and it failed its check on films. For about 55 bulk oxide glasses at room temperature, it gave a median 0.8 of the measured value, and 0.65 to 1.1 for eight in ten. About a quarter of those were measured as diffusivities, which we multiplied by our own heat capacities. For 19 oxide and nitride films the median was 0.8 too, but that range was 0.5 to 1.6, and it predicted the changes between one laboratory's films no better than assuming none. In–Zn and In–Ga–Zn oxides read 0.45 to 0.75, and no oxide of Hf or Zr could be checked. Other temperatures are nearly unchecked, and the cold values can be much lower still, as Si₃N₄'s was at 100 K.", "at_300_k_w_per_m_k": 0.808, "along_x_y_and_z_at_300_k_w_per_m_k": [0.809, 0.787, 0.826], "by_temperature_w_per_m_k": {"100 K": 0.377, "150 K": 0.533, "200 K": 0.653, "250 K": 0.742, "300 K": 0.808, "400 K": 0.89, "500 K": 0.937, "600 K": 0.965}}, "dielectric_response": {"method": "Perturbation theory in r²SCAN+rVV10 by our DFT code, on a shifted 2×2×2 mesh, with the ions' part from the harmonic modes at Γ. One soft mode can dominate that part in a cell.", "known_error": "These weren't themselves checked against measurements. In 356 oxide cells both constants were a median 2% above those of a method in VASP, whose static constant erred by about 25% against measured oxides. That one was 1.6 to 1.8 times too high for five of nine films with much La or Zr, and only 0.4 to 0.6 of the four highest measured constants, those of Nb₂O₅, SrTa₂O₆, LaLuO₃ and a bismuth borate.", "electronic_dielectric_constant": 4.68, "static_dielectric_constant": 22.9, "mean_born_charges_e": {"Hf": 5.14, "Nb": 6.02, "O": -2.5}}, "run_times": ["r²SCAN+rVV10 relaxation, perturbation theory with a field and Allen–Feldman sums in our DFT code (99 atoms): 656 s on 16 vCPUs (AMD EPYC)."]}